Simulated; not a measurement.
{"series": "ZnO with n Be on cation sites, in a cell of 48 formula units, as a film at +3% strain", "what_changes": "the number n", "about": "These values are gathered from the members' own records, and the series may have further members that aren't given here. A pair of members is compared in the methods that have both. The methods disagree on it if two put it in opposite orders, each by more than any stated margin, and it's otherwise too close to tell if one is within that margin. Signs are counted likewise. A percentage is null where the mean size is within the margin. Agreement between methods doesn't show that they're right.", "quantities": [{"quantity": "the wurtzite phase's gap, in eV", "methods_and_checks": ["DFT, from structures that the learned potential PET-MAD proposed. Each semilocal functional has its own relaxations, and any other method is a single point on those of r²SCAN+rVV10. A film is a bulk cell, strained from its own composition's stress-free wurtzite phase. The gap counts a defect's level. The nearest checks against measurements follow. The HSE06 gap, against AlScN, AlBN, AlYN and ZnMgO films: 12% off on 13 values (mark 10%); the changes are 39% off; 7 of 8 go the right way. This missed our marks."], "members": [{"member": "n = 0 (Zn48O48)", "r²SCAN+rVV10": 1.23, "r²SCAN": 1.28, "PBEsol": 0.74, "LDA": 0.83, "HSE06": 2.57, "G₀W₀@r²SCAN": 3.07}, {"member": "n = 4 (Zn44Be4O48)", "r²SCAN+rVV10": 1.48, "r²SCAN": 1.52, "PBEsol": 0.98, "LDA": 1.09, "HSE06": 2.81}, {"member": "n = 12 (Zn36Be12O48)", "r²SCAN+rVV10": 2.07, "r²SCAN": 2.11, "PBEsol": 1.55, "LDA": 1.68, "HSE06": 3.38}], "agreement": {"margin": 0.03, "all methods": {"on_each_member's_sign": {"agree": 3, "disagree": 0}, "on_each_pair's_order": {"agree": 3, "disagree": 0}}, "r²SCAN against r²SCAN+rVV10": {"on_each_member's_sign": {"agree": 3, "disagree": 0}, "on_each_pair's_order": {"agree": 3, "disagree": 0}, "mean_difference": 0.0433, "mean_absolute_difference_as_percent_of_the_mean_size": 2.7, "mean_absolute_difference_in_changes_between_members_as_percent_of_their_mean_size": 1.2}, "PBEsol against r²SCAN+rVV10": {"on_each_member's_sign": {"agree": 3, "disagree": 0}, "on_each_pair's_order": {"agree": 3, "disagree": 0}, "mean_difference": -0.503, "mean_absolute_difference_as_percent_of_the_mean_size": 31.6, "mean_absolute_difference_in_changes_between_members_as_percent_of_their_mean_size": 3.6}, "LDA against r²SCAN+rVV10": {"on_each_member's_sign": {"agree": 3, "disagree": 0}, "on_each_pair's_order": {"agree": 3, "disagree": 0}, "mean_difference": -0.393, "mean_absolute_difference_as_percent_of_the_mean_size": 24.7, "mean_absolute_difference_in_changes_between_members_as_percent_of_their_mean_size": 1.2}, "HSE06 against r²SCAN+rVV10": {"on_each_member's_sign": {"agree": 3, "disagree": 0}, "on_each_pair's_order": {"agree": 3, "disagree": 0}, "mean_difference": 1.33, "mean_absolute_difference_as_percent_of_the_mean_size": 83.3, "mean_absolute_difference_in_changes_between_members_as_percent_of_their_mean_size": 3.6}}}, {"quantity": "the barrier to uniform reversal by the layered hexagonal structure, in meV per formula unit", "methods_and_checks": ["DFT, from structures that the learned potential PET-MAD proposed. Each semilocal functional has its own relaxations, and any other method is a single point on those of r²SCAN+rVV10. A film is a bulk cell, strained from its own composition's stress-free wurtzite phase. A barrier is its top over the starting state, so it leaves out the larger climb from any lower structure on the way. Barriers have no measured values. The nearest checks against measurements follow, for r²SCAN+rVV10. The steepest slope of a uniform reversal's energy against its polarisation, in stress-free cells, against alloy films' coercive fields: 4.0 times as large on 9 values (mark 50%). This missed our marks. In clamped AlScN it's 6 times. Films switch by nuclei and moving walls. That slope's relative changes, against those of coercive fields: the changes are 39% off; 12 of 14 go the right way. This met our marks."], "members": [{"member": "n = 0 (Zn48O48)", "r²SCAN+rVV10": 108.8, "r²SCAN": 114.9, "PBEsol": 117.4, "LDA": 123.9, "HSE06": 149.5, "RPA@r²SCAN": 128.4}, {"member": "n = 4 (Zn44Be4O48)", "r²SCAN+rVV10": 126.9, "r²SCAN": 129.6, "PBEsol": 133.3, "LDA": 142.7, "HSE06": 155.1}, {"member": "n = 12 (Zn36Be12O48)", "r²SCAN+rVV10": 156.7, "r²SCAN": 152.0, "PBEsol": 157.8, "LDA": 172.5, "HSE06": 166.8}], "agreement": {"margin": 2.0, "all methods": {"on_each_member's_sign": {"agree": 3, "disagree": 0}, "on_each_pair's_order": {"agree": 3, "disagree": 0}}, "r²SCAN against r²SCAN+rVV10": {"on_each_member's_sign": {"agree": 3, "disagree": 0}, "on_each_pair's_order": {"agree": 3, "disagree": 0}, "mean_difference": 1.37, "mean_absolute_difference_as_percent_of_the_mean_size": 3.4, "mean_absolute_difference_in_changes_between_members_as_percent_of_their_mean_size": 22.5}, "PBEsol against r²SCAN+rVV10": {"on_each_member's_sign": {"agree": 3, "disagree": 0}, "on_each_pair's_order": {"agree": 3, "disagree": 0}, "mean_difference": 5.37, "mean_absolute_difference_as_percent_of_the_mean_size": 4.1, "mean_absolute_difference_in_changes_between_members_as_percent_of_their_mean_size": 15.7}, "LDA against r²SCAN+rVV10": {"on_each_member's_sign": {"agree": 3, "disagree": 0}, "on_each_pair's_order": {"agree": 3, "disagree": 0}, "mean_difference": 15.6, "mean_absolute_difference_as_percent_of_the_mean_size": 11.9, "mean_absolute_difference_in_changes_between_members_as_percent_of_their_mean_size": 1.5}, "HSE06 against r²SCAN+rVV10": {"on_each_member's_sign": {"agree": 3, "disagree": 0}, "on_each_pair's_order": {"agree": 3, "disagree": 0}, "mean_difference": 26.3, "mean_absolute_difference_as_percent_of_the_mean_size": 20.1, "mean_absolute_difference_in_changes_between_members_as_percent_of_their_mean_size": 63.9}}}, {"quantity": "the barrier on the lowest free path found, in meV per formula unit", "methods_and_checks": ["DFT, from structures that the learned potential PET-MAD proposed. Each semilocal functional has its own relaxations, and any other method is a single point on those of r²SCAN+rVV10. A film is a bulk cell, strained from its own composition's stress-free wurtzite phase. A barrier is its top over the starting state, so it leaves out the larger climb from any lower structure on the way. On a free path the rows of atoms needn't reverse in step, so its barrier depends on the cell's size. The main method is r²SCAN+rVV10. The other methods have only the saddle that is highest in the main one. Barriers have no measured values. The nearest checks against measurements follow, for r²SCAN+rVV10. The steepest slope of a uniform reversal's energy against its polarisation, in stress-free cells, against alloy films' coercive fields: 4.0 times as large on 9 values (mark 50%). This missed our marks. In clamped AlScN it's 6 times. Films switch by nuclei and moving walls. That slope's relative changes, against those of coercive fields: the changes are 39% off; 12 of 14 go the right way. This met our marks."], "members": [{"member": "n = 0 (Zn48O48)", "r²SCAN+rVV10": 51.7, "r²SCAN": 48.4, "PBEsol": 47.1, "LDA": 52.6, "HSE06": 49.0}, {"member": "n = 4 (Zn44Be4O48)", "r²SCAN+rVV10": 48.8, "r²SCAN": 45.8, "PBEsol": 44.9, "LDA": 50.2, "HSE06": 46.2}, {"member": "n = 12 (Zn36Be12O48)", "r²SCAN+rVV10": 44.9, "r²SCAN": 40.1, "PBEsol": 41.8, "LDA": 48.3, "HSE06": 35.9}], "agreement": {"margin": 2.0, "all methods": {"on_each_member's_sign": {"agree": 3, "disagree": 0}, "on_each_pair's_order": {"agree": 2, "disagree": 0, "too_close_to_tell": 1}}, "r²SCAN against r²SCAN+rVV10": {"on_each_member's_sign": {"agree": 3, "disagree": 0}, "on_each_pair's_order": {"agree": 3, "disagree": 0}, "mean_difference": -3.7, "mean_absolute_difference_as_percent_of_the_mean_size": 7.6, "mean_absolute_difference_in_changes_between_members_as_percent_of_their_mean_size": 26.5}, "PBEsol against r²SCAN+rVV10": {"on_each_member's_sign": {"agree": 3, "disagree": 0}, "on_each_pair's_order": {"agree": 3, "disagree": 0}, "mean_difference": -3.87, "mean_absolute_difference_as_percent_of_the_mean_size": 8.0, "mean_absolute_difference_in_changes_between_members_as_percent_of_their_mean_size": 22.1}, "LDA against r²SCAN+rVV10": {"on_each_member's_sign": {"agree": 3, "disagree": 0}, "on_each_pair's_order": {"agree": 2, "disagree": 0, "too_close_to_tell": 1}, "mean_difference": 1.9, "mean_absolute_difference_as_percent_of_the_mean_size": 3.9, "mean_absolute_difference_in_changes_between_members_as_percent_of_their_mean_size": 36.8}, "HSE06 against r²SCAN+rVV10": {"on_each_member's_sign": {"agree": 3, "disagree": 0}, "on_each_pair's_order": {"agree": 3, "disagree": 0}, "mean_difference": -4.77, "mean_absolute_difference_as_percent_of_the_mean_size": 9.8, "mean_absolute_difference_in_changes_between_members_as_percent_of_their_mean_size": 94.1}}}, {"quantity": "the polarisation that reverses by the layered hexagonal structure, in μC/cm²", "methods_and_checks": ["DFT, from structures that the learned potential PET-MAD proposed. Each semilocal functional has its own relaxations, and any other method is a single point on those of r²SCAN+rVV10. A film is a bulk cell, strained from its own composition's stress-free wurtzite phase. The nearest checks against measurements follow, for r²SCAN+rVV10. The polarisation, against the remanent one of AlScN, AlBN, AlYN, AlGdN, GaScN and ZnMgO films: 7% off on 15 values (mark 10%); the changes are 37% off; 6 of 6 go the right way. This met our marks."], "members": [{"member": "n = 0 (Zn48O48)", "r²SCAN+rVV10": 72.1, "r²SCAN": 71.7, "PBEsol": 73.2, "LDA": 75.0}, {"member": "n = 4 (Zn44Be4O48)", "r²SCAN+rVV10": 75.0, "r²SCAN": 75.1, "PBEsol": 76.0, "LDA": 77.8}, {"member": "n = 12 (Zn36Be12O48)", "r²SCAN+rVV10": 80.4, "r²SCAN": 80.5, "PBEsol": 81.2, "LDA": 83.1}], "agreement": {"margin": 0.3, "all methods": {"on_each_member's_sign": {"agree": 3, "disagree": 0}, "on_each_pair's_order": {"agree": 3, "disagree": 0}}, "r²SCAN against r²SCAN+rVV10": {"on_each_member's_sign": {"agree": 3, "disagree": 0}, "on_each_pair's_order": {"agree": 3, "disagree": 0}, "mean_difference": -0.0667, "mean_absolute_difference_as_percent_of_the_mean_size": 0.3, "mean_absolute_difference_in_changes_between_members_as_percent_of_their_mean_size": 6.0}, "PBEsol against r²SCAN+rVV10": {"on_each_member's_sign": {"agree": 3, "disagree": 0}, "on_each_pair's_order": {"agree": 3, "disagree": 0}, "mean_difference": 0.967, "mean_absolute_difference_as_percent_of_the_mean_size": 1.3, "mean_absolute_difference_in_changes_between_members_as_percent_of_their_mean_size": 3.6}, "LDA against r²SCAN+rVV10": {"on_each_member's_sign": {"agree": 3, "disagree": 0}, "on_each_pair's_order": {"agree": 3, "disagree": 0}, "mean_difference": 2.8, "mean_absolute_difference_as_percent_of_the_mean_size": 3.7, "mean_absolute_difference_in_changes_between_members_as_percent_of_their_mean_size": 2.4}}}]}